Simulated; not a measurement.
{"step": "CH2N* → CH2* + N*", "face": "CoAl(110)", "about": "Part of a network of reactions for the thermal atomic layer deposition of CoAl on itself. The slab was cut from the crystal at rev-vdW-DF2's lattice (a = 2.839 Å), and is 6.2 Å thick, with its lowest 50% of atoms held and Al and Co outermost. It's the face that NiAl and RhAl have lowest in rev-vdW-DF2, and its surface energy is 5% above that of CoAl's own lowest, (210), at the middle of the film's range of chemical potentials. In rev-vdW-DF2's tests of this slab with Cl, CO and an adatom, a finer k-mesh than the energies' moved an energy of adsorption by up to 0.02 eV (0.8%), a wider cell (where the site was the same) by 0.006 eV (0.3%), and more held layers by 0.04 eV (1.9%), where the percentages are of those energies' mean size. The clean slab has no moment in rev-vdW-DF2, but r²SCAN+rVV10 has a magnetic state that is 41 meV an atom lower, which isn't used.", "method": "Plane-wave PAW DFT in our DFT code. rev-vdW-DF2 made the structures and vibrations, from starts that learned potentials proposed, and r²SCAN+rVV10, optB88-vdW and RPBE are single points on those structures. optB88-vdW is close kin to rev-vdW-DF2, so their agreement shows little, and RPBE has no dispersion, so it binds large fragments too weakly. A star marks what is adsorbed. Each fragment is alone in its cell on a clean face, where a film that grows is crowded and rough. Energies are electronic, with no zero-point energy unless they say so. The slab is Al32Co32, with its lowest 32 atoms held, in a cell of 0.91 nm² by 22.5 Å, with a dipole correction. Its k-mesh is 2×2 shifted for structures and 3×3 shifted for energies, which are extrapolated from a Gaussian smearing of 0.2 eV. Each energy had a search for lower electronic states. rev-vdW-DF2's also tested for a magnet, and the other methods have spin only where it found one. Wavenumbers are with the slab held still, so by the reduced mass the stretch of a bond to one of its atoms is too low, by up to about half where that atom is much the lighter. Reactants and products are each at their lowest found, and apart, from runs that aren't among those timed here. Atoms count as bonded within 1.22 times the sum of their covalent radii plus 0.1 Å, and hollows of different stacking aren't told apart.", "search": "The learned potential PET-MAD began 18 scans and 40 guesses with the bonds half made, and refined the lowest, which it also tried at 24 other places. Another learned potential climbed from 32 copies of the lowest tops. DFT tried 2 of the lowest paths, and a lower one may exist. Moves between sites and conformers are taken to be faster than the step. One calculator jumped between all these structures, which is the likely cause of any warning on its trajectory's energy.", "known_errors": ["Against 15 barriers of small molecules on Ru, Rh, Ir and NiAl, derived from measurements (three are those of functionals that match molecular beams, one of them RPBE), the mean absolute error was 0.41 eV (46% of the mean size) in rev-vdW-DF2, 0.50 (55%) in r²SCAN+rVV10, 0.35 (39%) in optB88-vdW and 0.16 (18%) in RPBE. On average rev-vdW-DF2 put the 7 from the gas 0.56 eV (77%) too low, the 5 splittings on the surface 0.29 eV (31%) too low and the 3 recombinations 0.28 eV (22%) too high. In rev-vdW-DF2, 29 differences between them of over 0.2 eV (0.87 on average) were 58% off, and 86% had the right sign. So rev-vdW-DF2 missed our pass mark (0.2 eV and 25%, with differences under 50% off and 85% right in sign). RPBE met it. Trends between faces are barely tested. No measured case had a halogen, a precursor or a large ligand, or was on Mo or a silicide.", "A random 162 steps were searched again on PET-MAD alone, about three times as hard and from another seed. In rev-vdW-DF2 its top was over 0.1 eV lower (about 14% of a typical barrier) in 24, and that much higher in 11. Only 10 of the lower ones were converged saddles that lead to the products, and those were at most 0.5 eV lower.", "As a test of the program alone, VASP made r²SCAN+rVV10 single points on the same structures for 1099 steps of smaller fragments without spin. Its barriers differed from our DFT code's by a mean 0.004 eV (0.6% of their mean size), and by at most 0.03."], "outcome": "The top is a saddle that was converged on DFT's forces, with a negative curvature along its mode. DFT relaxations from its two sides gave the structures before and after it. Those could stop at 0.05 eV/Å, so either may be a shelf and no true minimum.", "top_above_the_reactants_eV": {"rev-vdW-DF2": 1.85, "r²SCAN+rVV10": 1.89, "optB88-vdW": 1.85, "RPBE": 1.92, "range": "0.07 eV, 4% of their mean size (0.04 eV without RPBE)"}, "reaction_energy_eV": {"rev-vdW-DF2": 0.3, "r²SCAN+rVV10": 0.1, "optB88-vdW": 0.41, "RPBE": 0.49, "range": "0.39 eV, 120% of their mean size (0.31 eV without RPBE)", "signs": "agree"}, "rates": {"about": "By transition-state theory, at kT/h over the highest in free energy of the top and the two sides, with no tunnelling, diffusion or count of equivalent paths. Where two fragments meet, a constant is per site, and is to be multiplied by both coverages. The adsorbate's atoms vibrate harmonically on a rigid slab, with imaginary modes and those under 50 cm⁻¹ raised to that, which understates the entropy of what is loosely bound.", "°C": [200, 300, 400], "forward": {"rev-vdW-DF2_zero_point_change_to_the_top_eV": -0.14, "rev-vdW-DF2_prefactor_over_the_top_at_300_°C_per_s": "8.1e+12", "log10_rate_constant_per_s": {"rev-vdW-DF2": [-5.3, -2.1, 0.2], "r²SCAN+rVV10": [-5.7, -2.4, -0.1], "optB88-vdW": [-5.4, -2.1, 0.2], "RPBE": [-6.1, -2.7, -0.4], "range": [0.8, 0.6, 0.6], "range_without_RPBE": [0.4, 0.3, 0.3]}}, "backward": {"rev-vdW-DF2_zero_point_change_to_the_top_eV": 0.0, "rev-vdW-DF2_prefactor_over_the_top_at_300_°C_per_s": "2.9e+12", "log10_rate_constant_per_s": {"rev-vdW-DF2": [-4.1, -1.2, 0.9], "r²SCAN+rVV10": [-6.7, -3.3, -0.9], "optB88-vdW": [-2.9, -0.2, 1.7], "RPBE": [-2.9, -0.2, 1.7], "range": [3.8, 3.1, 2.6], "range_without_RPBE": [3.8, 3.1, 2.6]}}}, "in_rev-vdW-DF2": {"apart": {"CH2N*": "C to 1 Co; N to 1 Al and 2 Co", "CH2*": "C to 2 Al and 2 Co; H to 1 Co", "N*": "N to 3 Al and 2 Co"}, "along_the_path": {"before": {"eV_against_the_top_on_the_structures_mesh": -1.5, "parting_C1–N4_Å": 1.37, "bonded": "C to 1 Co; N to 2 Al and 1 Co"}, "top": {"eV_against_the_top_on_the_structures_mesh": 0.0, "parting_C1–N4_Å": 2.07, "bonded": "C to 1 Al and 2 Co; H to 1 Co; N to 2 Al and 1 Co"}, "after": {"eV_against_the_top_on_the_structures_mesh": -1.08, "parting_C1–N4_Å": 3.04, "bonded": "C to 1 Al and 2 Co; N to 2 Al and 3 Co"}}, "at_the_top": {"bonds_to_the_slab_Å": {"C1–Co(s)": [1.96, 2.0], "C1–Al(s)": [2.22], "H3–Co(s)": [1.75], "N4–Al(s)": [1.87, 1.92], "N4–Co(s)": [1.89]}, "own_bonds_Å": {"C1–H2": 1.1, "C1–H3": 1.17}, "bader_charge_e": -2.09, "bader_charges_e": {"C1": -0.64, "H2": 0.09, "H3": 0.02, "N4": -1.56}, "work_function_eV": {"clean": 5.0, "with_it": 4.81}, "d_band_centre_of_the_bonded_atoms_when_clean_eV": -0.72, "largest_move_of_a_slab_atom_Å": 0.21, "wavenumbers_cm-1": "375i 252 305 442 487 526 573 696 828 1389 2310 3028", "structure_Å": "C1 0.00 0.00 1.27; H2 0.07 -0.49 2.25; H3 0.04 1.13 1.54; N4 -2.05 0.02 1.04; Al(s) 1.54 -0.99 0.02; Co(s) 0.61 1.31 -0.11; Co(s) -0.95 -0.87 -0.21; Al(s) -1.93 1.56 -0.01; Al(s) -3.45 -0.96 0.16"}}, "run_times": ["a search for a fragment's poses with the learned potential PET-MAD (68 atoms): 208 s on 16 vCPUs (AMD EPYC).", "a search for a step's saddles with the learned potential PET-MAD (68 atoms): 816 s on 16 vCPUs (AMD EPYC).", "rev-vdW-DF2 search for a saddle and its ends in our DFT code, with the learned potential PET-MAD choosing the steps (68 atoms): 515 s on 16 vCPUs (AMD EPYC).", "rev-vdW-DF2 relaxation of a slab in our DFT code (64 atoms): 17 s on 16 vCPUs (AMD EPYC).", "rev-vdW-DF2 single point on a slab in our DFT code, with a search for lower electronic states, 3 runs (64 to 68 atoms): 11 to 377 s each on 16 vCPUs (AMD EPYC).", "r²SCAN+rVV10 single point on a slab in our DFT code, with a search for lower electronic states, 2 runs (64 to 68 atoms): 62 to 111 s each on 16 vCPUs (AMD EPYC).", "optB88-vdW single point on a slab in our DFT code, with a search for lower electronic states, 2 runs (64 to 68 atoms): 23 to 53 s each on 16 vCPUs (AMD EPYC).", "RPBE single point on a slab in our DFT code, with a search for lower electronic states, 2 runs (64 to 68 atoms): 15 to 18 s each on 16 vCPUs (AMD EPYC).", "searches for saddles and their ends with a learned potential, and not DFT (68 atoms): 15 s on one shared H100.", "rev-vdW-DF2 force constants of an adsorbate by finite differences in our DFT code (68 atoms): 361 s on 16 vCPUs (AMD EPYC)."]}